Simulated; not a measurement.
{"formula": "PdN2F3", "space_group": "C2/m", "property": "infrared spectrum", "method": {"name": "r²SCAN+rVV10, from the harmonic vibrations at Γ and the Born charges, with those charges from Berry phases, and with the electronic permittivity in HSE06", "program": "dft", "known_error": "In our tests of r²SCAN on 200 measured infrared and Raman lines of 41 crystals, half of the frequencies were within 1.6% and nine in ten within 7%, soft ones worst, but no intensity was compared with a measurement; none of those tests was on a magnet."}, "notes": ["In our tests HSE06's electronic permittivity was 5% below the measured one in MnO, and 7 to 25% below PBEsol+U's in four oxides.", "By symmetry, the optical modes are 12Ag + 6Bg, seen in Raman spectra alone; and 5Au + 10Bu, seen in infrared spectra alone.", "Only a few kinds of bond are examined in naming a mode's motion, so it may also stretch others.", "The magnetic order has less symmetry than the atoms, and the modes are averaged over its domains, so any splitting that it causes is left out.", "The lines are at their harmonic, transverse frequencies. Stability away from Γ wasn't calculated. Intensities are areas, averaged over directions and for a mole of the formula as it's written. A relative one has the largest as 100, and is null where symmetry forbids the line. Brackets give the direction of the field that is absorbed. Only the main shares of the kinetic energy are given.", "The remaining notes are on the crystal's structure and ground state.", "Without a U, the gap in r²SCAN+rVV10 of a compound with moments on an open d shell can be several times too narrow.", "r²SCAN+rVV10 can choose the wrong magnetic order, or give one to a crystal that really has none."], "values": {"infrared_active_lines": 15, "strongest_line_cm-1": 523, "its_intensity_km_per_mol": 569, "total_intensity_km_per_mol": 1009, "highest_polar_longitudinal_frequency_cm-1": 2406, "lines": [{"frequency_cm-1": 64, "symmetry": "Ag", "relative_intensity": null, "raman_active": true, "kinetic_energy": "Pd 43%, F 42%"}, {"frequency_cm-1": 72, "symmetry": "Bg", "relative_intensity": null, "raman_active": true, "kinetic_energy": "Pd 67%, F 27%"}, {"frequency_cm-1": 106, "symmetry": "Bg", "relative_intensity": null, "raman_active": true, "kinetic_energy": "N 97%", "motion": "shifts N₂ groups"}, {"frequency_cm-1": 114, "symmetry": "Bu (⊥ b)", "relative_intensity": 0, "raman_active": false, "kinetic_energy": "N 87%", "motion": "shifts N₂ groups"}, {"frequency_cm-1": 117, "symmetry": "Au (∥ b)", "relative_intensity": 0, "raman_active": false, "kinetic_energy": "N 84%", "motion": "shifts N₂ groups"}, {"frequency_cm-1": 126, "symmetry": "Ag", "relative_intensity": null, "raman_active": true, "kinetic_energy": "Pd 48%, F 36%, N 17%"}, {"frequency_cm-1": 145, "symmetry": "Bu (⊥ b)", "relative_intensity": 0, "raman_active": false, "kinetic_energy": "F 86%"}, {"frequency_cm-1": 152, "symmetry": "Bg", "relative_intensity": null, "raman_active": true, "kinetic_energy": "F 86%"}, {"frequency_cm-1": 155, "symmetry": "Au (∥ b)", "relative_intensity": 0, "raman_active": false, "kinetic_energy": "F 94%"}, {"frequency_cm-1": 155, "symmetry": "Ag", "relative_intensity": null, "raman_active": true, "kinetic_energy": "N 53%, F 44%"}, {"frequency_cm-1": 169, "symmetry": "Ag", "relative_intensity": null, "raman_active": true, "kinetic_energy": "F 57%, N 42%"}, {"frequency_cm-1": 171, "symmetry": "Bu (⊥ b)", "relative_intensity": 2, "raman_active": false, "kinetic_energy": "F 86%"}, {"frequency_cm-1": 185, "symmetry": "Bu (⊥ b)", "relative_intensity": 1, "raman_active": false, "kinetic_energy": "F 90%"}, {"frequency_cm-1": 201, "symmetry": "Ag", "relative_intensity": null, "raman_active": true, "kinetic_energy": "F 85%"}, {"frequency_cm-1": 214, "symmetry": "Ag", "relative_intensity": null, "raman_active": true, "kinetic_energy": "F 47%, N 43%"}, {"frequency_cm-1": 220, "symmetry": "Au (∥ b)", "relative_intensity": 0, "raman_active": false, "kinetic_energy": "N 62%, F 37%"}, {"frequency_cm-1": 225, "symmetry": "Bu (⊥ b)", "relative_intensity": 0, "raman_active": false, "kinetic_energy": "N 80%, F 17%", "motion": "shifts N₂ groups"}, {"frequency_cm-1": 242, "symmetry": "Bg", "relative_intensity": null, "raman_active": true, "kinetic_energy": "F 70%, N 29%"}, {"frequency_cm-1": 252, "symmetry": "Ag", "relative_intensity": null, "raman_active": true, "kinetic_energy": "N 60%, Pd 26%"}, {"frequency_cm-1": 253, "symmetry": "Bg", "relative_intensity": null, "raman_active": true, "kinetic_energy": "N 54%, F 30%, Pd 16%"}, {"frequency_cm-1": 268, "symmetry": "Bu (⊥ b)", "relative_intensity": 1, "raman_active": false, "kinetic_energy": "N 83%", "motion": "turns N₂ groups"}, {"frequency_cm-1": 276, "symmetry": "Au (∥ b)", "relative_intensity": 3, "raman_active": false, "kinetic_energy": "F 49%, N 33%, Pd 18%"}, {"frequency_cm-1": 282, "symmetry": "Ag", "relative_intensity": null, "raman_active": true, "kinetic_energy": "N 60%, F 21%, Pd 19%"}, {"frequency_cm-1": 368, "symmetry": "Ag", "relative_intensity": null, "raman_active": true, "kinetic_energy": "F 81%", "motion": "stretches Pd–F"}, {"frequency_cm-1": 398, "symmetry": "Bu (⊥ b)", "relative_intensity": 20, "raman_active": false, "kinetic_energy": "F 71%, Pd 26%", "motion": "stretches Pd–F"}, {"frequency_cm-1": 474, "symmetry": "Ag", "relative_intensity": null, "raman_active": true, "kinetic_energy": "F 91%", "motion": "stretches Pd–F"}, {"frequency_cm-1": 486, "symmetry": "Bu (⊥ b)", "relative_intensity": 14, "raman_active": false, "kinetic_energy": "F 89%", "motion": "stretches Pd–F"}, {"frequency_cm-1": 523, "symmetry": "Bg", "relative_intensity": null, "raman_active": true, "kinetic_energy": "F 85%", "motion": "stretches Pd–F"}, {"frequency_cm-1": 523, "symmetry": "Au (∥ b)", "relative_intensity": 100, "raman_active": false, "kinetic_energy": "F 85%", "motion": "stretches Pd–F"}, {"frequency_cm-1": 616, "symmetry": "Bu (⊥ b)", "relative_intensity": 34, "raman_active": false, "kinetic_energy": "F 82%, Pd 18%", "motion": "stretches Pd–F"}, {"frequency_cm-1": 628, "symmetry": "Ag", "relative_intensity": null, "raman_active": true, "kinetic_energy": "F 81%, Pd 19%", "motion": "stretches Pd–F"}, {"frequency_cm-1": 2405, "symmetry": "Ag", "relative_intensity": null, "raman_active": true, "kinetic_energy": "N 100%", "motion": "stretches N–N"}, {"frequency_cm-1": 2405, "symmetry": "Bu (⊥ b)", "relative_intensity": 1, "raman_active": false, "kinetic_energy": "N 100%", "motion": "stretches N–N"}]}, "structure": {"cell": {"a": 11.88, "b": 4.107, "c": 7.841, "beta": 115.25}, "sites": [["Pd", "4i", 0.114, 0, 0.1948], ["N", "4i", 0.306, 0, 0.2814], ["N", "4i", 0.4047, 0, 0.3118], ["F", "4i", 0.08, 0, 0.9237], ["F", "4i", 0.1328, 0, 0.4442], ["F", "4i", 0.3858, 0, 0.8142]], "relaxed_in": "r²SCAN+rVV10", "starting_structure": "a calculated one from the Alexandria database"}, "ground_state": {"method": "r²SCAN+rVV10", "program": "dft", "energy_above_hull_meV_per_atom": 111, "magnetic_order": "antiferromagnetic"}, "notes_on_the_results": {"notes": ["The Born charges, as means over directions and each element's atoms, are 2.73 for Pd, 0.08 for N and −0.96 for F. A line's dipole needn't follow from the mean Born charges, since their principal values run from 1.62 to 3.51 for Pd and from −2.99 to −0.28 for F.", "The remaining notes are on the crystal's structure and ground state.", "The crystal's relaxation began in space group P-1 with 12 atoms in the primitive cell, and ended within 0.03 Å of the higher symmetry of space group C2/m."]}, "run_times": {"this_property": ["r²SCAN+rVV10 finite-difference Γ-point phonons with their ground state (24 atoms, 80 k-points, spin-polarised): 7.3 min on 16 vCPUs (AMD EPYC).", "r²SCAN+rVV10 single point with Berry-phase polarisation, 37 runs (24 atoms, 150 k-points, spin-polarised): 24 s to 2.4 min each on 16 vCPUs, summing to 49 min.", "HSE06 single point (24 atoms, 36 k-points, spin-polarised): 70 s on 16 vCPUs (Intel Xeon).", "HSE06 DFPT permittivity and Born charges with their ground state (24 atoms, 36 k-points, further k-points of its own for the field's response, spin-polarised): 20 min on 32 vCPUs (Intel Xeon).", "Together these used 26 vCPU-hours."]}}